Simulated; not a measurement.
{"formula": "Zr3AuZn3", "space_group": "Imm2", "property": "magnetic ground state among collinear orders", "method": {"name": "r²SCAN", "program": "dft", "known_error": "On metals with no moment on V to Ni or in an f shell in our tests, it told rightly whether a magnet has a net moment or is an antiferromagnet in 4 of 7, gave moments to 7 of 18 that have no magnetic order, and made weak magnets' moments several times too large. Its competing phases and elements may have used any of our builds. Put on one zero, their energies agreed within 0.13 meV per atom in nine of ten, but about one magnetic run in fifty ended in another state."}, "notes": ["The moments are spins alone, and a site's is that within a sphere whose radius is about 0.4 of its atom's shortest bond.", "A label such as Zr1 counts that element's sites, in the structure's order.", "The values with spin–orbit coupling rest on a further run, with no atom moved and the spins started along c. All the others leave it out."], "caution": "Some of these results are doubtful; see the notes after them.", "structure": {"cell": {"a": 3.251, "b": 4.276, "c": 18.667}, "sites": [["Zr", "2a", 0, 0, 0], ["Zr", "2a", 0, 0, 0.401], ["Zr", "2b", 0, 0.5, 0.1971], ["Au", "2b", 0, 0.5, 0.7664], ["Zn", "2a", 0, 0, 0.5584], ["Zn", "2a", 0, 0, 0.8452], ["Zn", "2b", 0, 0.5, 0.629]], "relaxed_in": "r²SCAN", "starting_structure": "a calculated one from the Alexandria database"}, "values": {"magnetic_order": "ferromagnetic", "kind_of_order_is_decided_in_this_method": false, "net_moment_μB_per_formula_unit": 1.48, "magnetisation_T": 0.13, "site_moments_μB": {"Zr1": 0.22, "Zr2": 0.28, "Zr3": 0.29, "Au": 0.03}, "spin_polarisation_at_fermi_level_percent": -11, "with_spin_orbit": {"sizes_of_spin_moments_μB": {"Zr": 0.27}, "net_spin_moment_μB_per_formula_unit": 1.48}, "without_it_on_the_same_k_points": {"sizes_of_spin_moments_μB": {"Zr": 0.27}, "net_spin_moment_μB_per_formula_unit": 1.51}, "list_of_orders": [{"order": "parallel spins", "energy_meV_per_magnetic_atom": 0}, {"order": "spins opposed in none of the Zr1–Zr3 pairs at 4.26 Å, none of the Zr3–Zr3 pairs at 4.28 Å and all of the Zr2–Zr3 pairs at 4.37 Å", "energy_meV_per_magnetic_atom": 0.4}, {"order": "spins opposed in half of the Zr1–Zr3 pairs at 4.26 Å, all of the Zr3–Zr3 pairs at 4.28 Å and half of the Zr2–Zr3 pairs at 4.37 Å", "energy_meV_per_magnetic_atom": 4.8}]}, "ground_state": {"method": "r²SCAN", "program": "dft", "energy_above_hull_meV_per_atom": 69}, "notes_on_the_results": {"notes": ["By their coarse meshes of k-points, the list's energies can be several meV off.", "The polarisation is averaged over about 0.1 eV, and is negative since it favours the minority spin.", "The magnetic order is undecided, since the lowest states are too close to rank with confidence. One of them has opposed spins and no net moment, and the values are for another. DFT often gives a metal weak moments that the real one lacks, so this one's may not be real.", "This is the lowest state found from 19 collinear starts. The list's distances and energies, per Zr, are from rougher runs with fewer k-points, on the structure relaxed from parallel spins. With the two compared states relaxed and with the full k-points, the best other state lies 1.0 meV per Zr higher. The list leaves out further states, from +5.0 up."]}}